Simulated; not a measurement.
{"material": "BiLuO₃/SrSn₀.₅Ti₀.₅O₃ on LaScO₃(001)", "family": "junctions of perovskite oxides", "design": {"substrate": "LaScO3", "face": "001", "first": "BiLuO3", "second": "SrSn0.5Ti0.5O3"}, "junction": "BiLuO₃/SrSn₀.₅Ti₀.₅O₃ on LaScO₃(001)", "structure": "perovskite", "substrate": "LaScO₃", "face": "(001)", "method": {"program": "dft", "version": "0.2.0 for most permittivities and relaxations of superlattices", "settings": "PAW at 520 eV. Each layer is relaxed in r²SCAN as a strained bulk crystal. Its band edges are those of a dielectric-dependent hybrid, which is PBE0 with its share of exact exchange set once to the inverse of the layer's electronic permittivity in r²SCAN. r²SCAN adds the shifts from a finer k-mesh and from spin–orbit coupling. The potentials at the atoms of an r²SCAN superlattice line up the two layers, whose middles are held while the interfaces relax, and the barriers are the mean of its two interfaces'."}, "check_against_measurements": {"summary": "The barrier for holes was compared with five measured junctions (Schafranek et al., 2011; Treske et al., 2015; Baniecki et al., 2017; Kim et al., 2019; Hoffmann et al., 2026), which are too few for a verdict. Two of the five are photoemission values that their authors think 0.3 and 0.4 eV too small, and two more junctions were left out since laboratories disagree. Its mean error was 0.58 eV in a value, more than the measured values' mean size of 0.34 eV, and 0.43 eV in a change between two junctions, which beats predicting no change (0.73 eV) only through one of the five. Two barriers calculated as 1.1 eV were measured as 0.16 and 0.30 eV, and one calculated as −0.54 eV as 0.15 eV. HSE06, which hadn't been chosen beforehand, did better on the same five, with 0.37 eV in a value and 0.16 eV in a change. The barrier for electrons did worse than predicting no change, with a mean error of 1.2 eV on six junctions, whose values were derived from valence offsets and gaps, or from tunnelling fits that their authors call underestimates (Kim et al., 2017 and 2019; Cho et al., 2021). Alloys and the gaps are unchecked.", "properties": {"barrier for holes": {"bar": "missed, with too few cases, an error in a change of 0.43 eV, against a bar of 0.35 and 0.73 for predicting no change, and an error in a value of 0.58 eV, against a bar of 0.17", "least_change_taken_as_resolved": "0.75 eV"}}, "failed": {"barrier for electrons": "an error in a change of 0.83 eV, against a bar of 0.13 and 0.27 for predicting no change"}}, "warnings": "An alloy is one small ordered cell, the interfaces are undoped, and the atoms don't vibrate. Whether a layer could be grown, or would relax its strain, separate or take another structure, is untested. Each bulk layer keeps a centre of inversion, so a ferroelectric is calculated unpolarised. The superlattice's free planes can polarise. In five junctions with a titanate, barring their moves in the plane changed the r²SCAN line-up by up to 0.05 eV. Relaxed in the DFT code's r²SCAN, eleven alloys' lattice constants lay from 0.1% below to 0.8% above the interpolated ones, so an alloy's strains can be out by that much. Two B cations in equal amounts are in rock-salt order, whose gap may be far from a random alloy's. The layers share an AO plane at one interface and a BO₂ plane at the other, and the barriers are the mean of the two. Those planes leave no charge even where the cations' valences differ, so any electron gas is left out.", "definitions": "The barrier for electrons is the second layer's conduction edge less the first's, and that for holes is the first's valence edge less the second's. Of the four methods, the last is the result, and the only one that the check against measurements speaks of. The substrate only sets the lattice in the plane. Strain is positive under tension, against a lattice that in an alloy is interpolated linearly between calculated ones.", "barriers_from_the_first_layer_into_the_second_eV": {"r²SCAN": {"electrons": -0.615, "holes": 0.839}, "HSE06": {"electrons": -0.438, "holes": 1.12}, "dielectric-dependent hybrid": {"electrons": -0.362, "holes": 1.244}, "that hybrid with spin–orbit coupling": {"electrons": 0.154, "holes": 1.245}}, "calculated_alignment": "straddling (type I)", "layers": [{"material": "BiLuO₃", "is_an_ordered_model_of_an_alloy": false, "strains_along_the_cell_vectors_in_the_plane_percent": [-2.57, -2.57], "principal_strains_in_the_plane_percent": [-2.57, -2.57], "strain_along_the_growth_percent": 2.2, "mean_bonds_A": {"Lu–O": 2.211}, "mean_B_O_B_angles_degrees": {"in the plane": 136.5, "across the plane": 139.2}, "electronic_permittivity_r2scan": 5.47, "share_of_exact_exchange": 0.183, "orbitals_of_the_edges_r2scan": {"valence": {"O 2p": 0.757, "Lu 4f": 0.037, "Bi 6s": 0.19, "Bi 6p": 0.012}, "conduction": {"O 2s": 0.152, "O 2p": 0.151, "Lu 5s": 0.007, "Lu 6s": 0.021, "Lu 5d": 0.146, "Bi 6p": 0.523}}, "gap_eV": {"r²SCAN": 3.192, "HSE06": 3.827, "dielectric-dependent hybrid": 4.07, "that hybrid with spin–orbit coupling": 3.556}, "structure_before_relaxing_A": {"symbols": ["O", "O", "O", "O", "O", "O", "O", "O", "O", "O", "O", "O", "Lu", "Lu", "Lu", "Lu", "Bi", "Bi", "Bi", "Bi"], "cell": [[5.733, 0.0, 0.0], [0.0, 5.733, 0.0], [0.0, 0.0, 8.451814]], "positions": [[1.289925, 1.576575, -0.211301], [4.156425, 1.289925, 0.211301], [1.576575, 4.443075, -0.211301], [4.443075, 4.156425, 0.211301], [0.286642, 0.0, 2.112954], [2.579858, 2.8665, 2.112954], [1.289925, 1.576575, 4.437209], [4.156425, 1.289925, 4.014606], [1.576575, 4.443075, 4.437209], [4.443075, 4.156425, 4.014606], [-0.286642, 0.0, 6.338861], [3.153142, 2.8665, 6.338861], [0.0, 0.0, 0.0], [2.8665, 2.8665, 0.0], [0.0, 0.0, 4.225907], [2.8665, 2.8665, 4.225907], [2.8665, 0.0, 2.112954], [0.0, 2.8665, 2.112954], [2.8665, 0.0, 6.338861], [0.0, 2.8665, 6.338861]]}, "structure_after_relaxing_A": {"symbols": ["O", "O", "O", "O", "O", "O", "O", "O", "O", "O", "O", "O", "Lu", "Lu", "Lu", "Lu", "Bi", "Bi", "Bi", "Bi"], "cell": [[5.733, 0.0, 0.0], [0.0, 5.733, 0.0], [0.0, 0.0, 8.503877]], "positions": [[1.009913, 1.830737, 7.942267], [3.876413, 1.035763, 0.56161], [1.856587, 4.697237, 7.942267], [4.723087, 3.902263, 0.56161], [0.761328, 0.210953, 2.125969], [2.105172, 3.077453, 2.125969], [1.009913, 1.830737, 4.813549], [3.876413, 1.035763, 3.690328], [1.856587, 4.697237, 4.813549], [4.723087, 3.902263, 3.690328], [4.971672, -0.210953, 6.377908], [3.627828, 2.655547, 6.377908], [-0.0, -0.0, 0.0], [2.8665, 2.8665, 0.0], [0.0, -0.0, 4.251939], [2.8665, 2.8665, 4.251939], [2.933202, -0.207787, 2.125969], [-0.066702, 2.658713, 2.125969], [2.799798, 0.207787, 6.377908], [0.066702, 3.074287, 6.377908]]}}, {"material": "SrSn₀.₅Ti₀.₅O₃", "is_an_ordered_model_of_an_alloy": true, "strains_along_the_cell_vectors_in_the_plane_percent": [1.96, 1.96], "principal_strains_in_the_plane_percent": [1.96, 1.96], "strain_along_the_growth_percent": -1.4, "mean_bonds_A": {"Sn–O": 2.066, "Ti–O": 1.976}, "mean_B_O_B_angles_degrees": {"in the plane": 167.7, "across the plane": 162.0}, "electronic_permittivity_r2scan": 4.58, "share_of_exact_exchange": 0.218, "orbitals_of_the_edges_r2scan": {"valence": {"O 2p": 0.998}, "conduction": {"O 2s": 0.101, "O 2p": 0.067, "Sn 5s": 0.199, "Ti 4s": 0.007, "Ti 3d": 0.624}}, "gap_eV": {"r²SCAN": 3.416, "HSE06": 4.508, "dielectric-dependent hybrid": 4.953, "that hybrid with spin–orbit coupling": 4.954}, "structure_before_relaxing_A": {"symbols": ["O", "O", "O", "O", "O", "O", "O", "O", "O", "O", "O", "O", "Sn", "Ti", "Ti", "Sn", "Sr", "Sr", "Sr", "Sr"], "cell": [[5.733, 0.0, 0.0], [0.0, 5.733, 0.0], [0.0, 0.0, 7.861088]], "positions": [[1.289925, 1.576575, -0.196506], [4.156425, 1.289925, 0.196506], [1.576575, 4.443075, -0.196506], [4.443075, 4.156425, 0.196506], [0.286682, 0.0, 1.965272], [2.579818, 2.8665, 1.965272], [1.289925, 1.576575, 4.12705], [4.156425, 1.289925, 3.734039], [1.576575, 4.443075, 4.12705], [4.443075, 4.156425, 3.734039], [-0.286682, 0.0, 5.895816], [3.153182, 2.8665, 5.895816], [0.0, 0.0, 0.0], [2.8665, 2.8665, 0.0], [0.0, 0.0, 3.930544], [2.8665, 2.8665, 3.930544], [2.8665, 0.0, 1.965272], [0.0, 2.8665, 1.965272], [2.8665, 0.0, 5.895816], [0.0, 2.8665, 5.895816]]}, "structure_after_relaxing_A": {"symbols": ["O", "O", "O", "O", "O", "O", "O", "O", "O", "O", "O", "O", "Sn", "Ti", "Ti", "Sn", "Sr", "Sr", "Sr", "Sr"], "cell": [[5.733, 0.0, 0.0], [0.0, 5.733, 0.0], [0.002987, 0.0, 7.841647]], "positions": [[1.469094, 1.463071, 7.623121], [4.268016, 1.464271, 0.218484], [1.467971, 4.268729, 7.623163], [4.266894, 4.269929, 0.218525], [0.311804, -0.000107, 2.008082], [2.55619, 2.866393, 1.912741], [1.40301, 1.402229, 4.139307], [4.3341, 1.403429, 3.702298], [1.401887, 4.329571, 4.139348], [4.332977, 4.330771, 3.702339], [5.424183, 0.000107, 5.833565], [3.179798, 2.866607, 5.928905], [-0.0, -0.0, -0.0], [2.8665, 2.8665, -0.0], [0.001494, -0.0, 3.920823], [2.867994, 2.8665, 3.920823], [2.880471, 0.000828, 1.960895], [-0.012477, 2.867328, 1.959928], [2.855516, -0.000828, 5.880752], [0.015465, 2.865672, 5.881718]]}}], "superlattice": {"thicknesses_A": {"BiLuO₃": 23.4, "SrSn₀.₅Ti₀.₅O₃": 25.5}, "atoms_held": [1, 3, 6, 8, 11, 14, 17, 20, 23, 26, 29, 31, 34, 36, 39, 42, 45, 48, 51, 53, 56, 59, 63, 66, 70, 73, 76, 79, 82, 85, 89, 92, 95, 98, 102, 105, 108, 111, 115, 118], "structure_before_relaxing_A": {"symbols": ["O", "O", "O", "O", "O", "O", "O", "O", "O", "O", "O", "O", "O", "O", "O", "O", "O", "O", "O", "O", "O", "O", "O", "O", "O", "O", "O", "O", "O", "O", "O", "O", "O", "Lu", "Lu", "Lu", "Lu", "Lu", "Lu", "Lu", "Lu", "Lu", "Lu", "Lu", "Bi", "Bi", "Bi", "Bi", "Bi", "Bi", "Bi", "Bi", "Bi", "Bi", "Bi", "O", "O", "O", "O", "O", "O", "O", "O", "O", "O", "O", "O", "O", "O", "O", "O", "O", "O", "O", "O", "O", "O", "O", "O", "O", "O", "O", "O", "O", "O", "O", "O", "O", "O", "O", "O", "O", "O", "O", "Sn", "Sn", "Sn", "Ti", "Ti", "Ti", "Ti", "Ti", "Ti", "Ti", "Sn", "Sn", "Sn", "Sr", "Sr", "Sr", "Sr", "Sr", "Sr", "Sr", "Sr", "Sr", "Sr", "Sr", "Sr", "Sr"], "cell": [[5.733, 0.0, 0.0], [0.0, 5.733, 0.0], [0.009708, 0.0, 48.871014]], "positions": [[1.019621, 1.830737, 48.309404], [1.009913, 1.830737, 7.942267], [1.009913, 1.830737, 16.446144], [3.876413, 1.035763, 9.065487], [3.876413, 1.035763, 17.569364], [1.866295, 4.697237, 48.309404], [1.856587, 4.697237, 7.942267], [1.856587, 4.697237, 16.446144], [4.723087, 3.902263, 9.065487], [4.723087, 3.902263, 17.569364], [0.761328, 0.210953, 2.125969], [0.761328, 0.210953, 10.629846], [0.761328, 0.210953, 19.133723], [2.105172, 3.077453, 2.125969], [2.105172, 3.077453, 10.629846], [2.105172, 3.077453, 19.133723], [1.009913, 1.830737, 4.813549], [1.009913, 1.830737, 13.317426], [1.009913, 1.830737, 21.821303], [3.876413, 1.035763, 3.690328], [3.876413, 1.035763, 12.194205], [3.876413, 1.035763, 20.698082], [1.856587, 4.697237, 4.813549], [1.856587, 4.697237, 13.317426], [1.856587, 4.697237, 21.821303], [4.723087, 3.902263, 3.690328], [4.723087, 3.902263, 12.194205], [4.723087, 3.902263, 20.698082], [4.971672, 5.522047, 6.377908], [4.971672, 5.522047, 14.881785], [3.627828, 2.655547, 6.377908], [3.627828, 2.655547, 14.881785], [3.627828, 2.655547, 23.385662], [-0.0, -0.0, -0.0], [5.733, -0.0, 8.503877], [5.733, -0.0, 17.007754], [2.8665, 2.8665, 8.503877], [2.8665, 2.8665, 17.007754], [5.733, -0.0, 4.251939], [5.733, -0.0, 12.755816], [5.733, -0.0, 21.259693], [2.8665, 2.8665, 4.251939], [2.8665, 2.8665, 12.755816], [2.8665, 2.8665, 21.259693], [2.933202, 5.525213, 2.125969], [2.933202, 5.525213, 10.629846], [2.933202, 5.525213, 19.133723], [5.666298, 2.658713, 2.125969], [5.666298, 2.658713, 10.629846], [5.666298, 2.658713, 19.133723], [2.799798, 0.207787, 6.377908], [2.799798, 0.207787, 14.881785], [0.066702, 3.074287, 6.377908], [0.066702, 3.074287, 14.881785], [0.066702, 3.074287, 23.385662], [1.466854, 1.463071, 25.127548], [1.469841, 1.463071, 32.969195], [1.472828, 1.463071, 40.810842], [4.268763, 1.464271, 25.564558], [4.27175, 1.464271, 33.406205], [4.274737, 1.464271, 41.247852], [4.268016, 1.464271, 0.218484], [1.465731, 4.268729, 25.12759], [1.468718, 4.268729, 32.969237], [1.471705, 4.268729, 40.810884], [4.267641, 4.269929, 25.564599], [4.270628, 4.269929, 33.406246], [4.273615, 4.269929, 41.247893], [4.266894, 4.269929, 0.218525], [0.312551, 5.732893, 27.354156], [0.315538, 5.732893, 35.195803], [0.318525, 5.732893, 43.03745], [2.556937, 2.866393, 27.258815], [2.559924, 2.866393, 35.100462], [2.562911, 2.866393, 42.942109], [1.403757, 1.402229, 29.485381], [1.406744, 1.402229, 37.327028], [1.409731, 1.402229, 45.168675], [4.334847, 1.403429, 29.048372], [4.337834, 1.403429, 36.890019], [4.340821, 1.403429, 44.731666], [1.402634, 4.329571, 29.485422], [1.405621, 4.329571, 37.327069], [1.408608, 4.329571, 45.168716], [4.333724, 4.330771, 29.048413], [4.336711, 4.330771, 36.89006], [4.339698, 4.330771, 44.731707], [5.421943, 0.000107, 23.337992], [5.42493, 0.000107, 31.179639], [5.427917, 0.000107, 39.021286], [5.430904, 0.000107, 46.862933], [3.180545, 2.866607, 31.274979], [3.183532, 2.866607, 39.116626], [3.186519, 2.866607, 46.958273], [5.733747, -0.0, 25.346074], [5.736734, -0.0, 33.187721], [5.739721, -0.0, 41.029368], [2.867247, 2.8665, 25.346074], [2.870234, 2.8665, 33.187721], [2.873221, 2.8665, 41.029368], [2.8665, 2.8665, 0.0], [5.735241, -0.0, 29.266897], [5.738228, -0.0, 37.108544], [5.741215, -0.0, 44.950191], [2.868741, 2.8665, 29.266897], [2.871728, 2.8665, 37.108544], [2.874715, 2.8665, 44.950191], [2.881218, 0.000828, 27.306969], [2.884205, 0.000828, 35.148616], [2.887192, 0.000828, 42.990263], [5.72127, 2.867328, 27.306002], [5.724257, 2.867328, 35.147649], [5.727244, 2.867328, 42.989296], [2.853276, 5.732172, 23.385179], [2.856263, 5.732172, 31.226826], [2.85925, 5.732172, 39.068473], [2.862237, 5.732172, 46.91012], [0.016212, 2.865672, 31.227792], [0.019199, 2.865672, 39.069439], [0.022186, 2.865672, 46.911086]]}, "structure_after_relaxing_A": {"symbols": ["O", "O", "O", "O", "O", "O", "O", "O", "O", "O", "O", "O", "O", "O", "O", "O", "O", "O", "O", "O", "O", "O", "O", "O", "O", "O", "O", "O", "O", "O", "O", "O", "O", "Lu", "Lu", "Lu", "Lu", "Lu", "Lu", "Lu", "Lu", "Lu", "Lu", "Lu", "Bi", "Bi", "Bi", "Bi", "Bi", "Bi", "Bi", "Bi", "Bi", "Bi", "Bi", "O", "O", "O", "O", "O", "O", "O", "O", "O", "O", "O", "O", "O", "O", "O", "O", "O", "O", "O", "O", "O", "O", "O", "O", "O", "O", "O", "O", "O", "O", "O", "O", "O", "O", "O", "O", "O", "O", "O", "Sn", "Sn", "Sn", "Ti", "Ti", "Ti", "Ti", "Ti", "Ti", "Ti", "Sn", "Sn", "Sn", "Sr", "Sr", "Sr", "Sr", "Sr", "Sr", "Sr", "Sr", "Sr", "Sr", "Sr", "Sr", "Sr"], "cell": [[5.733, 0.0, 0.0], [0.0, 5.733, 0.0], [0.009708, 0.0, 48.871014]], "positions": [[1.261094, 1.783689, 48.619712], [1.009913, 1.830737, 7.942267], [1.018754, 1.835598, 16.435851], [3.876413, 1.035763, 9.065487], [3.939631, 1.095088, 17.640875], [1.844409, 4.514898, 48.674222], [1.856587, 4.697237, 7.942267], [1.863433, 4.710853, 16.443379], [4.723087, 3.902263, 9.065487], [4.728438, 3.923203, 17.617636], [0.746202, 0.206242, 2.184194], [0.761328, 0.210953, 10.629846], [0.754173, 0.332736, 19.089881], [2.217232, 3.037965, 2.047703], [2.105172, 3.077453, 10.629846], [2.086836, 3.04386, 19.100978], [1.026582, 1.827953, 4.81232], [1.009913, 1.830737, 13.317426], [1.021171, 1.857694, 21.841576], [3.947229, 1.084057, 3.587773], [3.876413, 1.035763, 12.194205], [3.935581, 1.096461, 20.684021], [1.881061, 4.701982, 4.782415], [1.856587, 4.697237, 13.317426], [1.967627, 4.826226, 21.445309], [4.716065, 3.91402, 3.632563], [4.723087, 3.902263, 12.194205], [4.832346, 3.814062, 21.132266], [4.963448, 5.520156, 6.378536], [4.971672, 5.522047, 14.881785], [3.635952, 2.645848, 6.359299], [3.627828, 2.655547, 14.881785], [3.350046, 2.774475, 23.406382], [0.028486, -0.01424, 0.100932], [5.733, 0.0, 8.503877], [5.715754, 0.006011, 16.985598], [2.8665, 2.8665, 8.503877], [2.875984, 2.877316, 17.018346], [5.725076, -0.000377, 4.256774], [5.733, 0.0, 12.755816], [5.811952, 0.040858, 21.221984], [2.874362, 2.859067, 4.211002], [2.8665, 2.8665, 12.755816], [2.779639, 2.890315, 21.234217], [2.914065, 5.53517, 2.029847], [2.933202, 5.525213, 10.629846], [2.895865, 5.556086, 19.224378], [5.6071, 2.670608, 2.053975], [5.666298, 2.658713, 10.629846], [5.649941, 2.625879, 19.169216], [2.791826, 0.202335, 6.371767], [2.799798, 0.207787, 14.881785], [0.072801, 3.063551, 6.369114], [0.066702, 3.074287, 14.881785], [-0.182384, 3.138952, 23.245742], [1.396029, 1.553088, 25.119692], [1.469841, 1.463071, 32.969195], [1.471905, 1.469263, 40.814242], [4.186981, 1.374977, 25.614592], [4.27175, 1.464271, 33.406205], [4.270781, 1.467313, 41.248072], [3.901793, 1.202598, 0.485184], [1.587951, 4.370786, 25.124563], [1.468718, 4.268729, 32.969237], [1.471452, 4.271127, 40.817571], [4.331034, 4.193529, 25.62591], [4.270628, 4.269929, 33.406246], [4.273, 4.272288, 41.24846], [4.556037, 3.911868, 0.486561], [0.331677, 5.739527, 27.356326], [0.315538, 5.732893, 35.195803], [0.317349, 5.757118, 43.041584], [2.543598, 2.872132, 27.264918], [2.559924, 2.866393, 35.100462], [2.568169, 2.877454, 42.958277], [1.398913, 1.405381, 29.494718], [1.406744, 1.402229, 37.327028], [1.35257, 1.492581, 45.193714], [4.326302, 1.384608, 29.051711], [4.337834, 1.403429, 36.890019], [4.291045, 1.37524, 44.749433], [1.419247, 4.335092, 29.493182], [1.405621, 4.329571, 37.327069], [1.486892, 4.415438, 45.192412], [4.351893, 4.309092, 29.049596], [4.336711, 4.330771, 36.89006], [4.397031, 4.287307, 44.729934], [5.343484, -0.216257, 23.364297], [5.425757, -0.0069, 31.179923], [5.427917, 0.000107, 39.021286], [5.408836, -0.051284, 46.852988], [3.18544, 2.863805, 31.277767], [3.183532, 2.866607, 39.116626], [3.246505, 2.805629, 47.021158], [5.723783, 0.024315, 25.353978], [5.736734, 0.0, 33.187721], [5.739578, 0.001811, 41.035448], [2.857854, 2.901588, 25.371456], [2.870234, 2.8665, 33.187721], [2.87325, 2.865824, 41.036985], [2.716806, 2.863163, 0.065365], [5.741265, -0.014093, 29.270531], [5.738228, 0.0, 37.108544], [5.729918, 0.042133, 44.979642], [2.872055, 2.856452, 29.273569], [2.871728, 2.8665, 37.108544], [2.879171, 2.902035, 44.980179], [2.88532, -0.029123, 27.330878], [2.884205, 0.000828, 35.148616], [2.883487, -0.009887, 42.987275], [5.715497, 2.820051, 27.301994], [5.724257, 2.867328, 35.147649], [5.730091, 2.861982, 42.979132], [2.816281, 5.923069, 23.446288], [2.858596, 5.732834, 31.234446], [2.85925, 5.732172, 39.068473], [2.87248, 5.875071, 46.866675], [0.018545, 2.865014, 31.229311], [0.019199, 2.865672, 39.069439], [-0.001183, 3.0005, 46.844953]]}}, "run_times": ["r²SCAN relaxation of a strained layer in the DFT code, 4 runs (20 atoms): 29 to 108 s each on 16 vCPUs (AMD EPYC).", "r²SCAN bands and permittivity of a strained layer in the DFT code, 2 runs (20 atoms): 116 to 122 s each on 16 vCPUs (AMD EPYC, Intel Xeon).", "r²SCAN, HSE06, dielectric-dependent hybrid and spin–orbit levels of a strained layer in the DFT code, 2 runs (20 atoms): 206 to 536 s each on 16 vCPUs (AMD EPYC, Intel Xeon).", "r²SCAN relaxation of the superlattice (120 atoms): 420 s on 16 vCPUs (Intel Xeon)."]}